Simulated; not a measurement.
{"formula": "Ti4GaC2P", "space_group": "P-6m2", "property": "plasma frequency and Fermi velocity", "method": {"name": "r²SCAN", "program": "The DFT code and BoltzTraP2 26.3.1", "known_error": "In our tests on 28 metals, its plasma frequencies missed the measured ones by 13% in the median and were mostly too high, most of all in the magnets Fe and FeSn, at 1.7 and 2.6 times the measured."}, "notes": ["BoltzTraP2 interpolated the bands from 425 irreducible k-points. The sums over the Fermi surface are at 300 K, without spin–orbit coupling. The plasma frequency is Drude's, unscreened. All electrons are taken to have one mean free path λ, which isn't calculated. Correlations that make electrons heavier are left out."], "structure": {"cell": {"a": 3.128, "c": 12.392}, "sites": [["Ti", "2g", 0, 0, 0.3607], ["Ti", "2h", "1/3", "2/3", 0.1748], ["Ga", "1a", 0, 0, 0], ["C", "2i", "2/3", "1/3", 0.2648], ["P", "1d", "1/3", "2/3", 0.5]], "relaxed_in": "r²SCAN", "starting_structure": "a calculated one from the Open Quantum Materials Database"}, "values": {"plasma_frequency_eV": 3.96, "rms_fermi_velocity_1e5_m_per_s": 3.91, "resistivity_times_mean_free_path_1e-16_ohm_m2": 12.8, "lowest_plasma_frequency_eV": 2.66, "highest_plasma_frequency_eV": 4.48, "resistivity_times_mean_free_path_along_best_axis_1e-16_ohm_m2": 10.3, "resistivity_times_mean_free_path_along_worst_axis_1e-16_ohm_m2": 25.0}, "ground_state": {"method": "r²SCAN", "program": "dft", "energy_above_hull_meV_per_atom": 47, "magnetic_order": "none"}, "notes_on_the_results": {"notes": ["The plasma frequency is 4.48 eV in the ab plane and 2.66 along c, with a root mean square of 3.96. On their own k-mesh, these sums have 0.52 states per eV and atom at the Fermi level.", "The resistivity times λ is 10.3 × 10⁻¹⁶ Ω m² in the ab plane and 25.0 along c, with a harmonic mean of 12.8."]}, "run_times": {"this_property": ["r²SCAN single point with band energies, 2 runs (8 atoms, 676 k-points): 19 s (bands at 81 k-points) and 21 s (bands at 192 k-points) on 4 vCPUs (AMD EPYC).", "r²SCAN single point with band energies, 3 runs (8 atoms, 676 k-points): from 10 s (bands at 425 k-points) to 13 s (bands at 320 k-points) on 16 vCPUs (AMD EPYC), summing to 36 s.", "BoltzTraP2, band interpolation and Boltzmann transport, 3 runs (8 atoms, 6 bands): from 4 s (81 irreducible k-points) to 5 s (425 irreducible k-points) on 4 vCPUs (Intel Xeon), summing to 13 s.", "Together these used 13 vCPU-minutes."]}}